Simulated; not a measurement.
{"formula": "CdCl2", "space_group": "R-3m", "property": "the electronic and static permittivities, Born charges and optical vibrations at Γ", "method": {"name": "the dielectric response, starting from the crystal as relaxed in RPBE", "program": "our DFT code", "run_in": "RPBE", "as_run": ["Our DFT code calculated the response to a field and the vibrations at Γ by perturbation theory in RPBE, for the relaxed crystal."], "by_quantity": ["birefringence: RPBE, of the electrons alone, at long wavelengths; in size", "refractive index: RPBE, of the electrons alone, at long wavelengths"], "in_general": "Perturbation theory gives the electronic permittivity and, except in most magnets, the Born charges. Where it can't take the ground state's functional, another stands in. Harmonic vibrations give the ions' part. Against measurements, r²SCAN's electronic permittivity was typically 5% off (HSE06's 2%), at worst 31% high or 66% low, and the top frequency 3%. Across 120 crystals, r²SCAN's static permittivity was typically 4% off below 20, and 21% above. Our DFT code gives the electrons' response and force constants. A repeat uses VASP. Our own scripts take slopes where runs give only forces or Berry phases, impose symmetry and sum rules, find the modes, and apply Gonze and Lee's formulas."}, "notes": ["Our DFT code calculated the response to a field and the vibrations at Γ by perturbation theory in RPBE, for the relaxed crystal."], "caution": "Some of these results are doubtful; see the notes after them.", "structure": {"cell": {"a": 3.985, "c": 21.679}, "sites": [["Cd", "3a", 0, 0, 0], ["Cl", "6c", 0, 0, 0.267]], "relaxed_in": "RPBE", "starting_structure": "a measured one from the Crystallography Open Database"}, "values": {"electronic_permittivity": 2.78, "static_permittivity": 6.7, "refractive_index": 1.667, "birefringence": 0.281, "lowest_optical_vibration_at_Γ_in_cm⁻¹": 104, "highest_vibration_at_Γ_without_the_longitudinal_shift_in_cm⁻¹": 196, "highest_vibration_at_Γ_with_the_longitudinal_shift_in_cm⁻¹": 211}, "notes_on_the_results": {"notes": ["Electronic permittivity ε∞, with the ions held: 3.08 in the plane of a and b and 2.17 along c, with a mean of 2.78. Well below the gap and above the vibrations, the mean gives a refractive index of 1.667, and the birefringence is 0.281, with the lower index for a field along c.", "Born charges in e, as means over directions: Cd +2.21 (principal values +1.17, +2.73 and +2.73), Cl −1.10 (principal values −1.36, −1.36 and −0.59).", "Static permittivity, with the ions free and the cell held: 8.73 in the plane of a and b and 2.59 along c, with a mean of 6.68. Of the 3.90 that the ions add to the mean, 3.76 comes from the vibration at 123 cm⁻¹ (kinetic energy 61% Cl and 39% Cd). The polar vibrations' mean frequency, weighted by what each adds and taken over inverse squares, is 124 cm⁻¹.", "Optical vibrations at Γ, without the longitudinal shift, in cm⁻¹: 104 (×2), 123* (×2), 193*, 196. Those marked * are infrared-active. The lowest one's kinetic energy is 100% Cl, and the highest one's 100% Cl. With the field that a long polar wave brings, the highest frequency in any direction is 211 cm⁻¹, and that vibration's kinetic energy is 61% Cl and 39% Cd."], "on_the_method": {"caveats": ["Its layers, chains or molecules are all but unbound in this functional, so its volume probably depends on where the relaxation stopped."]}}, "run_times": {"this_calculation": ["Our DFT code, RPBE DFPT Γ-point phonons, permittivity and Born charges with their ground state (3 atoms, 108 k-points, 144-point k-mesh for the field's response in a reduced basis): 62 s on 4 vCPUs (AMD EPYC)."]}}